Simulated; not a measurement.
{"formula": "GaMo4S8", "space_group": "F-43m", "property": "vacancy", "of": {"defect": "Ga vacancy", "charge": 0}, "method": {"name": "r²SCAN supercell, relaxed in a fixed cell", "program": "dft", "known_error": "In 25 pure metals the vacancy's energy was 0.3 eV from the measured one on average and up to 1.1 eV off, and five vacancies other than O's in compounds with a gap were 0.2 to 1.1 eV too low; no alloy or metallic compound was checked, and of magnetic compounds only two oxides, whose O vacancies were 0.3 and 0.9 eV too high."}, "notes": ["It is in a ferromagnetic supercell of 78 atoms that repeats every 12.0 Å.", "In the compound the chemical potential of Ga is at most its element's, and wherever it is lower, the vacancy costs less by as much.", "Only the neutral defect was calculated, though in a crystal with a gap a charged one may cost less.", "The remaining notes are on the crystal's structure and ground state.", "r²SCAN can choose the wrong magnetic order, or give one to a crystal that really has none."], "caution": "The crystal's structure or ground state is in some doubt; see the notes after the results.", "structure": {"cell": {"a": 9.79}, "sites": [["Ga", "4a", 0, 0, 0], ["Mo", "16e", 0.3984, 0.3984, 0.3984], ["S", "16e", 0.135, 0.135, 0.135], ["S", "16e", 0.6331, 0.6331, 0.6331]], "relaxed_in": "r²SCAN", "starting_structure": "a measured one from the Crystallography Open Database"}, "values": {"formation_energy_with_its_atom_put_in_its_element_eV": 3.09, "the_same_with_no_atom_moved_eV": 3.81, "element_as": "α-Ga (space group Cmce)", "change_of_net_moment_muB": -3.0}, "ground_state": {"method": "r²SCAN", "program": "dft", "energy_above_hull_meV_per_atom": 0, "magnetic_order": "ferromagnetic", "kind_of_order_is_decided_in_this_method": false}, "notes_on_the_results": {"notes": ["Relaxing moves the nearest atoms: 4 S by 0.05 Å outwards on average.", "The crystal's gap in r²SCAN is 0.21 eV, and the vacancy leaves no level deep in it, and no free electrons or holes.", "A learned potential (PET-OMat) gave DFT its first guess, and found no other low minimum by pushing the atoms around this vacancy. Five further starting structures for DFT had a new bond between two of the vacancy's anions, or one anion moved into the empty site. Those gave no clearly lower form.", "The remaining notes are on the crystal's structure and ground state.", "The magnetic order is undecided, since the lowest states are too close to rank with confidence.", "A distortion to a lower symmetry strains the crystal by up to 0.8% and shifts atoms by up to 0.04 Å, which is averaged out in the structure that is given.", "In r²SCAN, a gap as narrow as this crystal's is often half the real one, or less."]}, "run_times": {"this_property": ["The learned potential PET-OMat, relaxations of a supercell with a vacancy (77 atoms, 1 defect position): 27 s on 16 vCPUs (Intel Xeon).", "r²SCAN relaxation in a fixed cell, 7 runs (8 k-points, spin-polarised): from 1.9 min (77 atoms, 11 steps) to 8.6 min (77 atoms, 28 steps) on 16 vCPUs (AMD EPYC), summing to 33 min.", "r²SCAN single point, 16 runs (spin-polarised): from 17 s (13 atoms, 6×6×6 k-mesh) to 2.6 min (77 atoms, 36 k-points) on 16 vCPUs (AMD EPYC), summing to 17 min.", "r²SCAN single point (13 atoms, 48 k-points, spin-polarised): 17 s on 4 vCPUs (AMD EPYC).", "Together these used 13 vCPU-hours.", "Its runs, timed or not, include those on the perfect crystal, but not any shared ones behind its element's energy."]}}